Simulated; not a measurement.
{"material": "Os(0001) on ZnO(10−10) (wurtzite structure)", "family": "metal films on oxides and halides", "design": {"metal": "Os(0001)", "substrate": "ZnO(10-10)"}, "interface": "Os(0001) on ZnO(10−10) (wurtzite structure)", "metal_structure": "hcp", "model": "A clean film on a clean face, at 0 K. It is strained to a common cell with at least six of its atoms to a layer, and never to a smaller one or a multiple of that, even where the two lattices match, so it usually meets the face at many different sites. The work of adhesion is the work to part them, or twice the metal's surface energy if that is less. The contact angle follows from it by the Young–Dupré equation.", "method": "r²SCAN+rVV10 with PAW at 450 eV, in the DFT code. The learned potential PET-MAD searched for the face's reconstruction and the film's placing, and DFT relaxed the lowest that it found, with the ceramic's lower half held and the film's outer layers rigid. There is no dipole correction. Each material's crystal and surface energy, and an insulator's band edges, were calculated once beforehand, and aren't among this design's timed runs.", "check_against_measurements": {"summary": "The work of adhesion was compared with published wetting, mostly read at second hand (Harding 1970, Ogino 1973, Li 1992, Gladkikh 2015, and others). Nearly all is of liquid drops, whose works were divided by 0.78, the median ratio of the liquids' measured tensions to the calculated surface energies. On 46 pairs, changes were 0.73 J/m² off, against 0.84 for predicting none, but changes of substrate alone were no better than predicting none, and Fe, Co and Ni on silica came out about 1 J/m² too low. So the least change is supported only for a change of metal. A single contact angle, fitted to all pairs, does better, at 0.60. Pairs that reacted in the laboratory were left out, though some are allowed here, such as Ti on MgO. The angle was not scored, and the height and the barrier are unchecked. Three pairs that were found later, on Y₂O₃ and BaTiO₃, were missed by 0.4 to 0.6 J/m², and leave those figures nearly as they are. Only 16 of the listed crystals were compared, so the rest are unchecked, as are films of Sb, Bi and compounds.", "properties": {"work of adhesion": {"bar": "missed, with an error in a change of 0.73 J/m² where at most 0.45 was allowed, and 73% of signs right where 80% were needed", "least_change_taken_as_resolved": "0.8 J/m²"}}, "failed": {"a work of adhesion's change between two substrates": "an error in a change of 0.68 J/m², against a bar of 0.45 and 0.60 for predicting no change"}}, "warnings": ["A barrier below about 1 eV may be no barrier at all, since r²SCAN's Fermi level stops near its own conduction edge, which lies up to 0.8 eV below HSE06's."], "work_of_adhesion_J_per_m2": 1.85, "work_to_part_J_per_m2": 1.85, "work_to_part_before_sides_relax_J_per_m2": 2.47, "work_to_part_by_PET_MAD_J_per_m2": 1.29, "contact_angle_degrees": 120, "metal_surface_energy_J_per_m2": 3.64, "ceramic_surface_energy_mean_of_both_faces_J_per_m2": 1.3, "first_layer_above_highest_ceramic_atom_angstrom": 2.2, "first_layer_to_nearest_ceramic_atom": {"Os–Zn": {"least_angstrom": 2.5, "mean_angstrom": 2.85}, "Os–O": {"least_angstrom": 2.19, "mean_angstrom": 2.82}}, "in_the_top_angstrom_of_a_cell_of_the_bare_face": "2 O and 2 Zn", "area_angstrom2": 50.3, "film_principal_strains": [0.023, -0.0486], "angle_as_laid_between_film_shortest_in_plane_bond_and_face_shortest_repeat_degrees": 28.2, "k_mesh": [5, 3, 1], "electron_barrier_with_HSE06_edges_eV": 0.3, "ceramic_HSE06_gap_on_its_mesh_eV": 2.56, "barrier_range_over_the_middle_atoms_eV": 0.48, "barrier_definition": "The bulk's HSE06 conduction edge, lined up on the electrostatic potential at the slab's middle atoms, less the slab's r²SCAN+rVV10 Fermi level. The range is the span of those atoms' line-ups. That span is between single sites of a thin, relaxed slab, and isn't the mean's error. In 173 test designs the innermost atoms alone moved the mean by at most about 0.25 eV.", "bulk_HSE06_and_r2SCAN_edges_seconds_on_16_CPUs": 14, "structure_relaxed_by_PET_MAD": {"cell_angstrom": [[0.0, 5.195, 0.0], [-9.676, 0.0, 0.0], [0.0, 0.0, 26.297]], "elements": ["Zn", "Zn", "Zn", "O", "O", "O", "Zn", "Zn", "Zn", "O", "O", "O", "Zn", "Zn", "Zn", "O", "O", "O", "Zn", "Zn", "Zn", "O", "O", "O", "Zn", "Zn", "Zn", "O", "O", "O", "Zn", "Zn", "Zn", "O", "O", "O", "Os", "Os", "Os", "Os", "Os", "Os", "Os", "Os", "Os", "Os", "Os", "Os", "Os", "Os", "Os", "Os", "Os", "Os", "Os", "Os", "Os", "Os", "Os", "Os", "Os", "Os", "Os", "Os", "Os", "Os", "Os", "Os"], "positions_angstrom": [[-3.228, 0.166, 5.77], [-0.003, 0.166, 5.77], [-6.453, 0.166, 5.77], [-3.225, 1.986, 5.5], [-9.675, 1.986, 5.5], [-6.45, 1.986, 5.5], [-4.837, 2.583, 6.318], [-1.612, 2.583, 6.318], [-8.062, 2.583, 6.318], [-4.84, 4.55, 6.381], [-1.615, 4.55, 6.381], [-8.066, 4.55, 6.381], [-4.838, 0.002, 8.28], [-1.613, 0.002, 8.28], [-8.063, 0.002, 8.28], [-4.838, 1.973, 8.28], [-1.613, 1.973, 8.28], [-8.063, 1.973, 8.28], [-3.232, 2.617, 9.134], [0.005, 2.62, 9.131], [-6.45, 2.588, 9.177], [-3.22, 4.59, 9.22], [-0.004, 4.593, 9.218], [-6.451, 4.57, 9.276], [-3.223, 5.225, 11.09], [-0.0, 5.238, 11.084], [-6.45, 5.095, 11.214], [-3.234, 1.997, 11.009], [0.015, 2.009, 11.007], [-6.446, 1.881, 11.036], [-4.86, 2.465, 12.033], [-1.614, 2.652, 11.866], [-8.033, 2.497, 12.01], [-4.734, 4.449, 12.053], [-1.603, 4.714, 12.089], [-8.169, 4.482, 12.064], [-8.926, 6.719, 14.329], [-8.752, 4.136, 14.264], [-6.419, 5.416, 14.36], [-3.944, 6.707, 14.344], [-6.459, 2.767, 14.334], [-4.132, 4.136, 14.241], [-11.302, 5.329, 14.199], [-11.256, 2.765, 14.382], [-9.727, 5.382, 16.412], [-9.677, 2.812, 16.439], [-7.278, 4.096, 16.442], [-4.852, 5.404, 16.428], [-7.317, 6.692, 16.448], [-4.86, 2.805, 16.428], [-12.16, 4.106, 16.41], [-12.09, 6.679, 16.45], [-8.885, 6.696, 18.641], [-8.885, 4.098, 18.641], [-6.466, 5.397, 18.641], [-4.047, 6.696, 18.641], [-6.466, 2.799, 18.641], [-4.047, 4.098, 18.641], [-11.304, 5.397, 18.641], [-11.304, 2.799, 18.641], [-9.691, 5.397, 20.797], [-9.691, 2.799, 20.797], [-7.272, 4.098, 20.797], [-4.853, 5.397, 20.797], [-7.272, 6.696, 20.797], [-4.853, 2.799, 20.797], [-12.11, 4.098, 20.797], [-12.11, 6.696, 20.797]]}, "structure_relaxed_by_DFT": {"cell_angstrom": [[0.0, 5.195, 0.0], [-9.676, 0.0, 0.0], [0.0, 0.0, 26.297]], "elements": ["Zn", "Zn", "Zn", "O", "O", "O", "Zn", "Zn", "Zn", "O", "O", "O", "Zn", "Zn", "Zn", "O", "O", "O", "Zn", "Zn", "Zn", "O", "O", "O", "Zn", "Zn", "Zn", "O", "O", "O", "Zn", "Zn", "Zn", "O", "O", "O", "Os", "Os", "Os", "Os", "Os", "Os", "Os", "Os", "Os", "Os", "Os", "Os", "Os", "Os", "Os", "Os", "Os", "Os", "Os", "Os", "Os", "Os", "Os", "Os", "Os", "Os", "Os", "Os", "Os", "Os", "Os", "Os"], "positions_angstrom": [[-3.228, 0.166, 5.77], [-0.003, 0.166, 5.77], [-6.453, 0.166, 5.77], [-3.225, 1.986, 5.5], [-9.675, 1.986, 5.5], [-6.45, 1.986, 5.5], [-4.837, 2.583, 6.318], [-1.612, 2.583, 6.318], [-8.062, 2.583, 6.318], [-4.84, 4.55, 6.381], [-1.615, 4.55, 6.381], [-8.066, 4.55, 6.381], [-4.838, 0.002, 8.28], [-1.613, 0.002, 8.28], [-8.063, 0.002, 8.28], [-4.838, 1.973, 8.28], [-1.613, 1.973, 8.28], [-8.063, 1.973, 8.28], [-3.233, 2.614, 9.138], [0.008, 2.617, 9.134], [-6.45, 2.584, 9.179], [-3.22, 4.586, 9.202], [-0.004, 4.589, 9.201], [-6.451, 4.568, 9.259], [-3.219, 5.225, 11.082], [0.009, 5.236, 11.077], [-6.445, 5.097, 11.198], [-3.24, 1.989, 10.985], [0.027, 2.001, 10.982], [-6.448, 1.876, 10.999], [-4.863, 2.45, 12.016], [-1.608, 2.631, 11.843], [-8.029, 2.478, 12.012], [-4.73, 4.452, 12.041], [-1.6, 4.703, 12.067], [-8.161, 4.48, 12.055], [-8.954, 6.725, 14.281], [-8.765, 4.133, 14.224], [-6.456, 5.382, 14.31], [-3.963, 6.712, 14.303], [-6.456, 2.744, 14.284], [-4.158, 4.14, 14.202], [-11.308, 5.332, 14.16], [-11.295, 2.746, 14.345], [-9.724, 5.384, 16.368], [-9.695, 2.795, 16.382], [-7.285, 4.08, 16.386], [-4.872, 5.394, 16.368], [-7.319, 6.683, 16.37], [-4.861, 2.789, 16.367], [-12.157, 4.099, 16.367], [-12.102, 6.681, 16.397], [-8.881, 6.687, 18.537], [-8.881, 4.089, 18.537], [-6.462, 5.388, 18.537], [-4.044, 6.687, 18.537], [-6.462, 2.79, 18.537], [-4.044, 4.089, 18.537], [-11.3, 5.388, 18.537], [-11.3, 2.79, 18.537], [-9.688, 5.388, 20.692], [-9.688, 2.79, 20.692], [-7.269, 4.089, 20.692], [-4.85, 5.388, 20.692], [-7.269, 6.687, 20.692], [-4.85, 2.79, 20.692], [-12.107, 4.089, 20.692], [-12.107, 6.687, 20.692]]}, "run_times": ["search of a film's placings with PET-MAD (68 atoms): 56 s on 16 vCPUs (AMD EPYC).", "r²SCAN+rVV10 relaxation of a slab, 5 runs (32 to 68 atoms): 39 to 127 s each on 16 vCPUs (AMD EPYC, Intel Xeon).", "r²SCAN+rVV10 levels of a slab (68 atoms): 35 s on 16 vCPUs (AMD EPYC)."]}